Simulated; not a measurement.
{"series": "Mo((CH3)3CN)2Cl2* + O* → Mo(CH3C(CH2)(CH3)N)((CH3)3CN)Cl2* + OH* on Mo(110)", "what_changes": "the layer that covers the face", "about": "These values are gathered from the members' own records, and the series may have further members that aren't given here. A pair of members is compared in the methods that have both. The methods disagree on it if two put it in opposite orders, each by more than any stated margin, and it's otherwise too close to tell if one is within that margin. Signs are counted likewise. A percentage is null where the mean size is within the margin. Agreement between methods doesn't show that they're right.", "quantities": [{"quantity": "the top above the reactants, in eV", "methods_and_checks": ["Plane-wave PAW DFT. rev-vdW-DF2 made the structures and vibrations, from starts that learned potentials proposed, and r²SCAN+rVV10, optB88-vdW and RPBE are single points on those structures. optB88-vdW is close kin to rev-vdW-DF2, so their agreement shows little. RPBE has no dispersion, so it binds large fragments too weakly, to the slab and to each other. A star marks what is adsorbed. Energies are electronic, with no zero-point energy unless they say so. PET-MAD ran with D3 dispersion. A covered cell keeps its whole layer, and no barrier to getting through that is counted. Against 15 barriers of small molecules on Ru, Rh, Ir and NiAl, derived from measurements (three are those of functionals that match molecular beams, one of them RPBE), the mean absolute error was 0.41 eV (46% of the mean size) in rev-vdW-DF2, 0.50 (55%) in r²SCAN+rVV10, 0.35 (39%) in optB88-vdW and 0.16 (18%) in RPBE. On average rev-vdW-DF2 put the 7 from the gas 0.56 eV (77%) too low, the 5 splittings on the surface 0.29 eV (31%) too low and the 3 recombinations 0.28 eV (22%) too high. In rev-vdW-DF2, 29 differences between them of over 0.2 eV (0.87 on average) were 58% off, and 86% had the right sign. So rev-vdW-DF2 missed our pass mark (0.2 eV and 25%, with differences under 50% off and 85% right in sign). RPBE met it. Trends between faces are barely tested. No measured case had a halogen, a precursor or a large ligand, or was on Mo or a silicide. That check is of clean faces. Among spectators only two values were checked, water's binding among O on Ru and CO's barrier to burning among O on Rh (with 0.44 of a layer, against the measured 0.5), and the mean absolute error was 0.18 eV (20% of the mean size) in rev-vdW-DF2, 0.33 (37%) in r²SCAN+rVV10, 0.18 (21%) in optB88-vdW and 0.27 (30%) in RPBE. These are too few for a pass."], "members": [{"member": "none", "rev-vdW-DF2": 1.31, "r²SCAN+rVV10": 1.27, "optB88-vdW": 1.5, "RPBE": 1.94}, {"member": "O*, 16 in the cell, or 9.1 a nm²", "note": "Its own record lists doubts.", "rev-vdW-DF2": 1.68, "r²SCAN+rVV10": 1.69, "optB88-vdW": 1.81, "RPBE": 2.12}], "agreement": {"margin": 0.05, "all methods but RPBE": {"on_each_member's_sign": {"agree": 2, "disagree": 0}, "on_each_pair's_order": {"agree": 1, "disagree": 0}}, "all methods": {"on_each_member's_sign": {"agree": 2, "disagree": 0}, "on_each_pair's_order": {"agree": 1, "disagree": 0}}, "r²SCAN+rVV10 against rev-vdW-DF2": {"on_each_member's_sign": {"agree": 2, "disagree": 0}, "on_each_pair's_order": {"agree": 1, "disagree": 0}, "mean_difference": -0.015, "mean_absolute_difference_as_percent_of_the_mean_size": 1.7, "mean_absolute_difference_in_changes_between_members_as_percent_of_their_mean_size": 13.5}, "optB88-vdW against rev-vdW-DF2": {"on_each_member's_sign": {"agree": 2, "disagree": 0}, "on_each_pair's_order": {"agree": 1, "disagree": 0}, "mean_difference": 0.16, "mean_absolute_difference_as_percent_of_the_mean_size": 10.7, "mean_absolute_difference_in_changes_between_members_as_percent_of_their_mean_size": 16.2}, "RPBE against rev-vdW-DF2": {"on_each_member's_sign": {"agree": 2, "disagree": 0}, "on_each_pair's_order": {"agree": 1, "disagree": 0}, "mean_difference": 0.535, "mean_absolute_difference_as_percent_of_the_mean_size": 35.8, "mean_absolute_difference_in_changes_between_members_as_percent_of_their_mean_size": 51.4}}}]}